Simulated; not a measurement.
{"formula": "Rb2MgMnCl6", "space_group": "R-3m", "property": "electric field gradients and quadrupole couplings", "method": {"name": "r²SCAN+U+rVV10 (U = 1.7 eV on Mn)", "program": "dft", "known_error": "In our tests on 74 crystals, none a known magnet or with a U, 83 quadrupole couplings lay typically 10% from the measured ones, but small ones can be far off, and in four salts with nearly degenerate d orbitals Fe's Mössbauer splittings were mostly 1.6 to 3 times too large."}, "notes": ["The gradients are for atoms at rest. Vzz is the tensor's principal value of largest size. A coupling is the size of eQVzz/h, for the isotope's tabulated quadrupole moment Q (Stone, IAEA, INDC(NDS)-0833, 2021). A site's number counts its element's sites in the structure's order.", "The gradients are those of the magnetic state, whose order, uneven filling of the orbitals or slight distortion can give a site a gradient or an asymmetry that the structure's symmetry forbids. Where it makes a site's atoms differ, the largest is given. An NQR line leaves out the hyperfine field of that order, which would split it.", "The remaining notes are on the crystal's structure and ground state.", "In our tests on five chlorides and bromides, the gap in r²SCAN with a U was up to 1.5 eV too narrow.", "r²SCAN+U+rVV10 can choose the wrong magnetic order, or give one to a crystal that really has none."], "structure": {"cell": {"a": 7.059, "c": 35.593}, "sites": [["Rb", "6c", 0, 0, 0.1256], ["Rb", "6c", 0, 0, 0.291], ["Mg", "6c", 0, 0, 0.4131], ["Mn", "3a", 0, 0, 0], ["Mn", "3b", 0, 0, 0.5], ["Cl", "18h", 0.1624, 0.8376, 0.4564], ["Cl", "18h", 0.167, 0.833, 0.0409]], "relaxed_in": "r²SCAN+U+rVV10 (U = 1.7 eV on Mn)", "starting_structure": "a calculated one from the Alexandria database"}, "values": {"sites": {"Rb1": {"Vzz_1e21_V_per_m2": 1.23, "asymmetry": 0.0, "isotope": "87Rb", "quadrupole_coupling_size_MHz": 3.96, "highest_NQR_line_MHz": 1.98}, "Rb2": {"Vzz_1e21_V_per_m2": 0.42, "asymmetry": 0.0, "isotope": "87Rb", "quadrupole_coupling_size_MHz": 1.35, "highest_NQR_line_MHz": 0.673}, "Mg": {"Vzz_1e21_V_per_m2": -0.053, "asymmetry": 0.04, "isotope": "25Mg", "quadrupole_coupling_size_MHz": 0.253, "highest_NQR_line_MHz": 0.076}, "Mn1": {"Vzz_1e21_V_per_m2": -0.063, "asymmetry": 0.0, "isotope": "55Mn", "quadrupole_coupling_size_MHz": 0.506, "highest_NQR_line_MHz": 0.152}, "Mn2": {"Vzz_1e21_V_per_m2": -0.76, "asymmetry": 0.0, "isotope": "55Mn", "quadrupole_coupling_size_MHz": 6.05, "highest_NQR_line_MHz": 1.82}, "Cl1": {"Vzz_1e21_V_per_m2": -4.81, "asymmetry": 0.39, "Vzz_axis": "at right angles to c", "isotope": "35Cl", "quadrupole_coupling_size_MHz": 9.5, "highest_NQR_line_MHz": 4.87}, "Cl2": {"Vzz_1e21_V_per_m2": 8.6, "asymmetry": 0.02, "Vzz_axis": "along its bonds to Mg and Mn", "isotope": "35Cl", "quadrupole_coupling_size_MHz": 17.0, "highest_NQR_line_MHz": 8.5}}}, "ground_state": {"method": "r²SCAN+U+rVV10", "program": "dft", "energy_above_hull_meV_per_atom": 5, "magnetic_order": "antiferromagnetic"}, "notes_on_the_results": {"notes": ["By Löwdin's projections, Cl1's p orbital along the axis of Vzz holds 1.95 electrons, and the two across it 1.89 each on average; Cl2's p orbital along the axis of Vzz holds 1.84 electrons, and the two across it 1.96 each on average. These counts move charge from anions to cations, so they compare only between sites with like neighbours, and to about 0.03 electron. In our tests an imbalance of under 0.2 electron followed the gradient poorly.", "The remaining notes are on the crystal's structure and ground state.", "The spins lie 7.1 Å or more apart and hardly couple, so they would be paramagnetic at all but the lowest temperatures."]}, "run_times": {"this_property": ["r²SCAN+U+rVV10 single point with electric field gradients (40 atoms, 54 k-points, spin-polarised): 71 s on 16 vCPUs (Intel Xeon).", "r²SCAN+U+rVV10 single point (40 atoms, 54 k-points, spin-polarised): 66 s on 16 vCPUs (AMD EPYC).", "Together these used 37 vCPU-minutes."]}}